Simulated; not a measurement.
{"fragment": "Al(CH3CH(CH2)CH3)F", "formula": "AlC4H9F", "abbreviations": {"CH3CH(CH2)CH3": "isobutyl, C4H9"}, "face": "γ-TiAl(110)", "about": "Part of a network of reactions for the thermal atomic layer deposition of TiAl on itself. The slab was cut from the crystal at rev-vdW-DF2's lattice (a = 2.808, c = 4.064 Å), and is 8.4 Å thick, with its lowest 57% of atoms held and Al outermost. Its indices are those of the usual four-atom cell, whose a is √2 times that one. In rev-vdW-DF2 it had the lowest surface energy, by only 1 to 3%, of 8 endings of 5 low-index faces that aren't polar, each in its smallest cell, at chemical potentials midway between those of the film's equilibria with its two neighbouring solids. In rev-vdW-DF2's tests of this slab with Cl, CO and an adatom, a finer k-mesh than the energies' moved an energy of adsorption by up to 0.02 eV (1.3%), a wider cell (where the site was the same) by 0.02 eV (1.4%), and more held layers by 0.09 eV (6.0%), where the percentages are of those energies' mean size. The film is taken to be this form of the crystal, though it may grow in another, or be amorphous. The clean slab has no moment in rev-vdW-DF2, but r²SCAN+rVV10 has a magnetic state that is 5 meV an atom lower, which isn't used.", "method": "Plane-wave PAW DFT. rev-vdW-DF2 made the structures and vibrations, from starts that learned potentials proposed, and r²SCAN+rVV10, optB88-vdW and RPBE are single points on those structures. optB88-vdW is close kin to rev-vdW-DF2, so their agreement shows little, and RPBE has no dispersion, so it binds large fragments too weakly. A star marks what is adsorbed. Each fragment is alone in its cell on a clean face, where a film that grows is crowded and rough. Energies are electronic, with no zero-point energy unless they say so. The slab is Al48Ti36, with its lowest 48 atoms held, in a cell of 1.37 nm² by 27.5 Å, with a dipole correction. Its k-mesh is 2×2 shifted for structures and 3×3 for energies, which are extrapolated from a Gaussian smearing of 0.2 eV. Each energy had a search for lower electronic states. rev-vdW-DF2's also tested for a magnet, and the other methods have spin only where it found one. Free molecules and solids were relaxed in rev-vdW-DF2 too, in cells and meshes of their own, and each method has one cutoff for them and the slab. Atoms count as bonded within 1.22 times the sum of their covalent radii plus 0.1 Å, and hollows of different stacking aren't told apart. Wavenumbers are with the slab held still, so by the reduced mass the stretch of a bond to one of its atoms is too low, by up to about half where that atom is much the lighter.", "search": "The learned potential PET-MAD relaxed 112 starts, which were made by docking it at random sites. It then tried 96 changes to the lowest. Another learned potential relaxed 144 more starts. DFT relaxed 5 of the proposed structures.", "known_errors": ["Against 9 binding energies of H, O and small molecules on Ru, Rh and Ir, derived from measurements, the mean absolute error was 0.33 eV (29% of the mean size) in rev-vdW-DF2, 0.49 (43%) in r²SCAN+rVV10, 0.33 (29%) in optB88-vdW and 0.29 (25%) in RPBE. In rev-vdW-DF2, all of them were too strong. RPBE's error is mostly that of NH₃ and two alkanes, which it binds too weakly or not at all. In rev-vdW-DF2, 7 differences between them of over 0.2 eV (0.61 on average) were 25% off, and 100% had the right sign. So rev-vdW-DF2 missed our pass mark (0.2 eV and 25%, with differences under 50% off and 85% right in sign). Trends between faces are barely tested. No measured case had a halogen, a precursor or a large ligand, or was on Mo or a compound.", "In all 26 whole reactions that were checked against tabulated enthalpies (of metal halides, carbonyls and RuO₄), all four methods put the way from the gaseous precursor to the film too far uphill, by a mean 1.6 to 1.9 eV a molecule (47% to 57% of the mean size). Their spread doesn't show this error, and how it's shared among the steps is unknown.", "A random 75 early fragments were searched again, about three times as hard and from another seed. In rev-vdW-DF2 that found a state over 0.1 eV lower (3% of a mean formation energy) in 6 of them, by at most 0.8 eV. The larger ones among them had had about 50 to 65 starts on PET-MAD, where later ones have 112."], "first_starts_that_became_something_else_on_PET-MAD": {"AlF* + CH3CH(CH2)CH3*": 1}, "formation_energy_eV": {"reaction": "Al(solid) + 4 CH4(g) + HF(g) → Al(CH3CH(CH2)CH3)F* + 4 H2(g)", "rev-vdW-DF2": -0.27, "r²SCAN+rVV10": -0.13, "optB88-vdW": -0.49, "RPBE": 1.04, "range": "1.53 eV, 317% of their mean size (0.36 eV without RPBE)", "signs": "differ, but only by RPBE's"}, "in_rev-vdW-DF2": {"bonded": "Al to 4 Al and 1 Ti; F to 1 Al", "bonds_to_the_slab_Å": {"Al1–Ti(s)": [2.67], "Al1–Al(s)": [2.74, 2.89, 2.92, 3.08], "F15–Al(s)": [1.87]}, "own_bonds_Å": {"Al1–C2": 1.98, "C2–C5": 1.53, "C5–C7": 1.53, "C5–C11": 1.53, "Al1–F15": 1.89}, "bader_charge_e": -0.62, "bader_charges_e": {"Al1": 1.11, "C2": -0.67, "C5": 0.08, "C7": 0.03, "C11": 0.01, "F15": -0.98}, "work_function_eV": {"clean": 4.29, "with_it": 4.24}, "d_band_centre_of_the_bonded_atoms_when_clean_eV": 1.13, "largest_move_of_a_slab_atom_Å": 0.21, "poses_and_their_eV_above_it_on_the_structures_mesh": [["Al to 4 Al and 1 Ti; F to 1 Al", 0.0], ["Al to 4 Al and 1 Ti; F to 1 Al", 0.02]], "structure_Å": "Al1 0.00 0.00 1.39; C2 0.78 0.37 3.17; H3 -0.04 0.43 3.91; H4 1.34 -0.55 3.43; C5 1.69 1.60 3.30; H6 2.34 1.66 2.39; C7 2.66 1.49 4.49; H8 3.32 2.37 4.55; H9 3.29 0.59 4.40; H10 2.10 1.42 5.43; C11 0.88 2.89 3.37; H12 0.26 2.89 4.28; H13 1.53 3.78 3.40; H14 0.21 2.99 2.51; F15 -1.47 -1.08 1.88; Ti(s) 0.09 0.19 -1.27; Al(s) 2.22 -1.20 -0.01; Al(s) -2.08 -1.26 0.12; Al(s) 2.22 1.59 -0.03; Al(s) -1.98 1.61 -0.02"}, "run_times": ["a search for a fragment's poses with the learned potential PET-MAD (99 atoms): 897 s on 16 vCPUs (AMD EPYC).", "relaxations with a learned potential, and not DFT (99 atoms): 15 s on one shared H100.", "rev-vdW-DF2 relaxation of a slab, 6 runs (84 to 99 atoms): 24 to 786 s each on 16 vCPUs (AMD EPYC, Intel Xeon).", "rev-vdW-DF2 single point on a slab, with a search for lower electronic states, 3 runs (84 to 99 atoms): 22 to 1,049 s each on 16 vCPUs (AMD EPYC, Intel Xeon).", "r²SCAN+rVV10 single point on a slab, with a search for lower electronic states, 2 runs (84 to 99 atoms): 122 to 183 s each on 16 vCPUs (AMD EPYC).", "optB88-vdW single point on a slab, with a search for lower electronic states, 2 runs (84 to 99 atoms): 37 to 47 s each on 16 vCPUs (AMD EPYC).", "RPBE single point on a slab, with a search for lower electronic states, 2 runs (84 to 99 atoms): 27 to 183 s each on 16 vCPUs (AMD EPYC, Intel Xeon).", "rev-vdW-DF2 force constants of an adsorbate by finite differences in the DFT code, 3 runs (99 atoms): 510 to 548 s each on 16 vCPUs (AMD EPYC)."]}